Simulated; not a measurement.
{"formula": "Co2AgZn9", "space_group": "P4/mmm", "property": "magnetic moments under pressure", "method": {"name": "r²SCAN, from cells of slightly less and more volume with the shape and atoms relaxed, at 0 K", "program": "dft", "known_error": "In our tests of r²SCAN on three strongly magnetic metals, the net moment's fall with pressure was within 12% of the measured one in two of them, but three times too small in YFe₂, and in 29 crystals whose d ln m/d ln V was 1 or more, another meta-GGA found no magnetic order in half, and typically differed by a factor of two in the rest."}, "notes": ["The remaining notes are on the crystal's structure and ground state.", "r²SCAN puts the magnetic metals Cr, Fe and Co too low in energy beside many of their compounds, so one that has been made can seem unstable, most of all where that element is among its competing phases.", "r²SCAN can give a metal moments that are too large, or that the real one lacks, and can choose the wrong order."], "values": {"log_moment_slope_with_log_volume": 1.46, "hydrostatic_bulk_modulus_GPa": 113}, "structure": {"cell": {"a": 3.806, "c": 11.073}, "sites": [["Co", "2g", 0, 0, 0.3469], ["Ag", "1a", 0, 0, 0], ["Zn", "1c", 0.5, 0.5, 0], ["Zn", "2e", 0, 0.5, 0.5], ["Zn", "2h", 0.5, 0.5, 0.3385], ["Zn", "4i", 0, 0.5, 0.1828]], "relaxed_in": "r²SCAN", "starting_structure": "a calculated one from the Alexandria database"}, "ground_state": {"method": "r²SCAN", "program": "dft", "energy_above_hull_meV_per_atom": 51, "magnetic_order": "antiferromagnetic"}, "notes_on_the_results": {"notes": ["With 2% less and more volume (steps of 0.02 in ln V), and the shape and atoms relaxed, in the same magnetic order, the pressure changes by +2.40 and −2.13 GPa, which is a bulk modulus of 113 GPa. Each 1% of volume changes a by 0.40% and c by 0.21%.", "The integral of the spin density's size, which is 0.30 μB per atom, changes by −2.96% when squeezed and by +2.86% when stretched, so d ln m/d ln V is 1.46."]}, "run_times": {"this_property": ["r²SCAN relaxation in a fixed cell, 7 runs (24 atoms, 392 k-points, spin-polarised): from 47 s to 2.5 min (both of those: 3 steps) on 16 vCPUs (Intel Xeon), summing to 8.9 min."]}}